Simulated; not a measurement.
{"formula": "Ba3RhCu", "space_group": "P2_1/m", "property": "optical response and colour of a metal", "method": {"name": "r²SCAN", "program": "dft", "known_error": "In our tests on 21 metals, its reflectance near 633 nm missed the measured one by 4 percentage points in the median, but by 19 to 28 in copper, TiN and AuAl₂, and in an earlier test by 38 in VN."}, "notes": ["The spectrum is that of independent particles, without local fields or spin–orbit coupling. The free electrons' damping isn't calculated, but taken as 0.1 eV. The transitions between bands are smeared by 0.1 eV, and their lifetimes, which would smooth peaks and dips, are left out.", "A reflectance is a flat surface's at normal incidence, and the colour is that of its mirror reflection in daylight. They and ε are means over polarisations. The film is free-standing and has that mean ε, and the sunlight is AM1.5G. The sphere is far smaller than the wavelength, and a value for a range is a mean over photon energy. The dip is the lowest clear local minimum from 390 to 750 nm, and its place is only rough.", "r²SCAN puts the filled d bands of Cu too high, so any transitions from them begin too low, in a true metal by some tenths of an eV.", "The lowest plasmon is taken as the first energy at which ε₁ rises through zero with an ε₂ under 2, or under 5 if that zero is sharp. The strongest peak of energy loss can lie far higher."], "structure": {"cell": {"a": 7.528, "b": 4.339, "c": 11.595, "beta": 102.65}, "sites": [["Ba", "2e", 0.2217, 0.25, 0.0756], ["Ba", "2e", 0.2553, 0.25, 0.4278], ["Ba", "2e", 0.7748, 0.25, 0.2425], ["Rh", "2e", 0.906, 0.25, 0.7801], ["Cu", "2e", 0.5654, 0.25, 0.7158]], "relaxed_in": "r²SCAN", "starting_structure": "a calculated one from the Alexandria database"}, "values": {"unscreened_plasma_energy_of_free_electrons_eV": 1.73, "least_unscreened_plasma_energy_over_polarisations_eV": 1.36, "polarisation_of_plasmon_and_onset": "in the direction in which the crystal conducts best", "lowest_plasmon_eV": 7.33, "interband_onset_eV": null, "reflectance_percent": {"450 nm": 47, "550 nm": 51, "633 nm": 48, "650 nm": 48}, "permittivity_at_633_nm": {"ε1": 0.99, "ε2": 15}, "dip_in_reflectance": {"wavelength_nm": 720, "reflectance_percent": 46}, "interband_ε2": {"0.5 eV": 41, "0.75 eV": 26, "1 eV": 21, "1.25 eV": 19, "1.5 eV": 16, "2 eV": 15, "3 eV": 8.8, "5 eV": 2.6}, "colour_CIELAB": {"L*": 76, "a*": -3, "b*": 2, "C*": 4}, "sunlight_absorbed_by_an_opaque_piece_percent": 50, "daylight_through_a_10_nm_film_percent": 31, "width_of_hyperbolic_range_eV": 0.0, "absorption_of_a_small_sphere_in_water_um2_per_um3": {"400 to 700 nm": 23, "700 to 1350 nm": 7.2}, "mean_interband_ε2_from_800_to_2500_nm": 23}, "ground_state": {"method": "r²SCAN", "program": "dft", "energy_above_hull_meV_per_atom": 69, "magnetic_order": "none"}, "notes_on_the_results": {"notes": ["The free electrons' plasma energy is 1.73 eV (2.2 nearly perpendicular to the bc plane, 1.6 along b and 1.4 at 3° from c). The plasmon is given for light polarised in the direction in which the crystal conducts best. That polarisation's ε₁ first rises through zero at 0.34 eV, but with an ε₂ of 67 that is too damped to count as a plasmon. The lowest zero that is sharp, or has little loss, is the plasmon at 7.33 eV.", "For light polarised in the direction in which the crystal conducts best, the ε₂ of the transitions between bands is already over 1 at 0.3 eV, the lowest energy that is looked at, so no onset is given. A clear window, in which it stays under 1 just above the plasmon, is looked for only where the plasmon lies under 5 eV.", "At 633 nm, by axis, ε is −3.6 + 17i nearly perpendicular to the bc plane, 2.7 + 15i at 5° from c and 3.9 + 14i along b. Depending on the polarisation, the reflectance runs from 43 to 56%, a contrast of 12 points by the unrounded values.", "Between 0.5 and 5 eV, a small sphere of it in water absorbs with its most prominent peak at 4.44 eV, where its cross-section for each volume is 119 μm² per μm³ and ε is −1.9 + 2.4i for the polarisation that absorbs most. The sphere's plasmon needs ε₁ near −3.5 and a small ε₂.", "From 7.21 eV to 8 eV, the highest that is looked at, ε₁ is negative for one polarisation and positive for another, and that is the widest of several such stretches. But to count as hyperbolic it has to be larger in size than ε₂ in both, and no such range is 0.05 eV wide. Within that stretch it comes nearest at 7.82 eV, where ε is −0.21 + 1.1i along b and 0.18 + 1.1i at 41° from a."]}, "run_times": {"this_property": ["r²SCAN single point with independent-particle optics (10 atoms, 168 k-points, 84-point k-mesh for the optics, 205 bands, k·p interpolation between the k-points): 48 s on 16 vCPUs (AMD EPYC)."]}}